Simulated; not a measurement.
{"formula": "Sr2InBi2", "space_group": "Cmc2_1", "property": "orbital make-up of the electronic states", "method": {"name": "r²SCAN+rVV10, with Löwdin's projections of the states", "program": "our DFT code", "known_error": "In our tests on 61 crystals, our DFT code and VASP agreed within 0.05 eV on a centre and 1 point on a share nine times in ten, but another choice of orbitals often changes a share by 10 to 60% of itself, and typically moves a centre by 0.1 eV, or by 0.3 for an early metal's d and 0.7 for a metal's p."}, "notes": ["Our DFT code projects the states on free atoms' orbitals, made orthogonal by Löwdin's method, and our own script averages over energy, so counts and shares are approximate.", "A shell's centre is the mean energy of the middle 80% of its filled states, over all its element's atoms, and its marks are the means around their 10% and 90% points. Its count includes its share of the bonds, so a formally empty shell has one too.", "Energies are from the Fermi level, and states are counted down to −17 eV. A shell may have gaps between its marks, so its centre is a mean and needn't be a level. Weight in a distant band can pull a mark far out, and the centre too.", "Densities of states are of both spins, and are converged to about 5%, except beside narrow peaks and in dips. Those at the Fermi level are averaged over about 0.1 eV, so beside a steep edge they take in its tail.", "The rest of the states lies in shells that aren't named, such as most elements' outer s, or in no orbital, as between the atoms. Most metals' empty p shells aren't projected on, so their neighbours' counts and shares take in part of that weight.", "The empty d shell of Sr is projected on for the shares, and not for the counts.", "The d shell of Sr is wide enough to take in part of the neighbours' states, so its weight at the Fermi level can be too high.", "These states are calculated without spin–orbit coupling, which would split Bi 6p and In 5p."], "structure": {"cell": {"a": 5.402, "b": 17.634, "c": 7.441}, "sites": [["Sr", "4a", 0, 0.0106, 0], ["Sr", "4a", 0, 0.2062, 0.2836], ["In", "4a", 0, 0.4006, 0.1763], ["Bi", "4a", 0, 0.1683, 0.7516], ["Bi", "4a", 0, 0.4269, 0.7633]], "relaxed_in": "r²SCAN+rVV10", "starting_structure": "a calculated one from the Alexandria database"}, "values": {"filled_shells": {"In 5s": {"electrons_per_atom": 1.4, "centre_eV": -5.62, "lower_mark_eV": -8.9, "upper_mark_eV": -1.1}, "In 5p": {"electrons_per_atom": 2.1, "centre_eV": null, "lower_mark_eV": null, "upper_mark_eV": -1.3}, "Bi 6s": {"electrons_per_atom": 1.8, "centre_eV": -11.33, "lower_mark_eV": -11.7, "upper_mark_eV": -8.5}, "Bi 6p": {"electrons_per_atom": 4.2, "centre_eV": -2.66, "lower_mark_eV": -4.8, "upper_mark_eV": -1.5}}, "states_at_the_fermi_level_per_eV_per_atom": 0.21, "mean_states_per_eV_per_atom_in_ranges_from_the_fermi_level": {"−1.5 to 0 eV": 0.19, "−0.3 to 0 eV": 0.14, "0 to 0.3 eV": 0.49, "0 to 1.5 eV": 0.69}, "shares_at_the_fermi_level_percent": {"Sr 4d": 33, "Bi 6p": 24, "In 5s": 16, "In 5p": 12, "Bi 6s": 5, "the rest": 9}, "states_at_the_fermi_level_per_eV_per_atom_of_its_element": {"Sr 4d": 0.17, "In 5s": 0.17, "In 5p": 0.13, "Bi 6s": 0.025, "Bi 6p": 0.13}}, "ground_state": {"method": "r²SCAN+rVV10", "program": "our DFT code", "energy_above_hull_meV_per_atom": 84, "magnetic_order": "none"}, "notes_on_the_results": {"notes": ["Part of In 5p lies far down, among the s bands, which pull its lower mark down to −11.2 eV, and can pull its centre too, which comes out at −3.80 eV, so neither is given as a value.", "Within 1.5 eV of the Fermi level the density of states, per eV and atom and averaged over about 0.1 eV, is highest (1.09) at +1.15 eV. Within 1.5 eV of the Fermi level it is lowest (0.11) at −0.35 eV.", "The remaining notes are on the crystal's structure and ground state.", "Spin–orbit coupling takes the ground state's density of states at the Fermi level from 0.21 to 0.27 per eV per atom."]}, "run_times": {"this_property": ["Our DFT code, r²SCAN+rVV10 single point with density of states, 2 runs (10 atoms, 245 k-points, 1,521-point k-mesh for the density of states): 2.1 to 2.5 min each on 16 vCPUs (Intel Xeon).", "Of these, the runs added for the analysis of the shells (methods run: r²SCAN+rVV10) used 34 vCPU-minutes.", "Of these, the runs added for the analysis of the Fermi level (methods run: r²SCAN+rVV10) used 39 vCPU-minutes.", "A calculation may also rest on runs that weren't added for it."]}}